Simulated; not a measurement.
{"formula": "Y3BiO7", "space_group": "Cmcm", "property": "infrared spectrum", "method": {"name": "r²SCAN, from the harmonic vibrations at Γ and the Born charges", "program": "dft", "known_error": "In our tests of r²SCAN on 200 measured infrared and Raman lines of 41 crystals, half of the frequencies were within 1.6% and nine in ten within 7%, soft ones worst, but no intensity was compared with a measurement."}, "notes": ["By symmetry, the optical modes are 8Ag + 8B1g + 4B2g + 7B3g, seen in Raman spectra alone; 10B1u + 11B2u + 9B3u, seen in infrared spectra alone; and 6Au, seen in neither.", "Only a few kinds of bond are examined in naming a mode's motion, so it may also stretch others.", "The lines are at their harmonic, transverse frequencies. Stability away from Γ wasn't calculated. Intensities are areas, averaged over directions and for a mole of the formula as it's written. A relative one has the largest as 100, and is null where symmetry forbids the line. Brackets give the direction of the field that is absorbed. Only the main shares of the kinetic energy are given.", "The values leave out spin–orbit coupling.", "The remaining notes are on the crystal's structure and ground state.", "The gap in r²SCAN is typically 20 to 30% too narrow, by our tests."], "caution": "The crystal's structure or ground state is in some doubt; see the notes after the results.", "values": {"infrared_active_lines": 30, "strongest_line_cm-1": 252, "its_intensity_km_per_mol": 1733, "total_intensity_km_per_mol": 9127, "highest_polar_longitudinal_frequency_cm-1": 693, "lines": [{"frequency_cm-1": 73, "symmetry": "Au", "relative_intensity": null, "raman_active": false, "kinetic_energy": "Y 90%"}, {"frequency_cm-1": 82, "symmetry": "B1u (∥ c)", "relative_intensity": 4, "raman_active": false, "kinetic_energy": "Y 79%, Bi 17%"}, {"frequency_cm-1": 85, "symmetry": "B3u (∥ a)", "relative_intensity": 13, "raman_active": false, "kinetic_energy": "Y 85%"}, {"frequency_cm-1": 102, "symmetry": "Au", "relative_intensity": null, "raman_active": false, "kinetic_energy": "Bi 44%, Y 39%, O 17%"}, {"frequency_cm-1": 103, "symmetry": "B2u (∥ b)", "relative_intensity": 2, "raman_active": false, "kinetic_energy": "Y 62%, Bi 29%"}, {"frequency_cm-1": 122, "symmetry": "B1u (∥ c)", "relative_intensity": 2, "raman_active": false, "kinetic_energy": "Bi 59%, O 29%"}, {"frequency_cm-1": 128, "symmetry": "B1u (∥ c)", "relative_intensity": 0, "raman_active": false, "kinetic_energy": "Y 47%, Bi 43%"}, {"frequency_cm-1": 138, "symmetry": "B1g", "relative_intensity": null, "raman_active": true, "kinetic_energy": "Y 93%"}, {"frequency_cm-1": 143, "symmetry": "B3u (∥ a)", "relative_intensity": 4, "raman_active": false, "kinetic_energy": "Y 70%, Bi 20%"}, {"frequency_cm-1": 145, "symmetry": "Au", "relative_intensity": null, "raman_active": false, "kinetic_energy": "Y 55%, Bi 34%"}, {"frequency_cm-1": 148, "symmetry": "B2g", "relative_intensity": null, "raman_active": true, "kinetic_energy": "O 61%, Y 39%"}, {"frequency_cm-1": 150, "symmetry": "B1u (∥ c)", "relative_intensity": 1, "raman_active": false, "kinetic_energy": "Y 84%"}, {"frequency_cm-1": 154, "symmetry": "B1g", "relative_intensity": null, "raman_active": true, "kinetic_energy": "Y 60%, O 40%"}, {"frequency_cm-1": 173, "symmetry": "Ag", "relative_intensity": null, "raman_active": true, "kinetic_energy": "Y 86%"}, {"frequency_cm-1": 176, "symmetry": "B2u (∥ b)", "relative_intensity": 2, "raman_active": false, "kinetic_energy": "Bi 62%, O 25%"}, {"frequency_cm-1": 188, "symmetry": "B1u (∥ c)", "relative_intensity": 5, "raman_active": false, "kinetic_energy": "O 72%, Bi 19%"}, {"frequency_cm-1": 191, "symmetry": "B3u (∥ a)", "relative_intensity": 21, "raman_active": false, "kinetic_energy": "Y 61%, O 26%"}, {"frequency_cm-1": 194, "symmetry": "B2u (∥ b)", "relative_intensity": 22, "raman_active": false, "kinetic_energy": "Y 63%, O 29%"}, {"frequency_cm-1": 203, "symmetry": "B1g", "relative_intensity": null, "raman_active": true, "kinetic_energy": "O 60%, Y 40%"}, {"frequency_cm-1": 210, "symmetry": "B2u (∥ b)", "relative_intensity": 10, "raman_active": false, "kinetic_energy": "Y 48%, O 30%, Bi 22%"}, {"frequency_cm-1": 212, "symmetry": "B3g", "relative_intensity": null, "raman_active": true, "kinetic_energy": "Y 91%"}, {"frequency_cm-1": 215, "symmetry": "B2g", "relative_intensity": null, "raman_active": true, "kinetic_energy": "Y 58%, O 42%"}, {"frequency_cm-1": 234, "symmetry": "B2u (∥ b)", "relative_intensity": 5, "raman_active": false, "kinetic_energy": "Y 55%, O 32%"}, {"frequency_cm-1": 236, "symmetry": "Ag", "relative_intensity": null, "raman_active": true, "kinetic_energy": "Y 88%"}, {"frequency_cm-1": 252, "symmetry": "B1g", "relative_intensity": null, "raman_active": true, "kinetic_energy": "O 100%"}, {"frequency_cm-1": 252, "symmetry": "B1u (∥ c)", "relative_intensity": 100, "raman_active": false, "kinetic_energy": "O 82%, Y 17%"}, {"frequency_cm-1": 276, "symmetry": "B3g", "relative_intensity": null, "raman_active": true, "kinetic_energy": "O 97%"}, {"frequency_cm-1": 283, "symmetry": "B3u (∥ a)", "relative_intensity": 0, "raman_active": false, "kinetic_energy": "O 92%"}, {"frequency_cm-1": 287, "symmetry": "B2u (∥ b)", "relative_intensity": 60, "raman_active": false, "kinetic_energy": "O 63%, Y 33%"}, {"frequency_cm-1": 298, "symmetry": "B2u (∥ b)", "relative_intensity": 13, "raman_active": false, "kinetic_energy": "Y 70%, O 27%"}, {"frequency_cm-1": 301, "symmetry": "Ag", "relative_intensity": null, "raman_active": true, "kinetic_energy": "O 80%, Y 20%"}, {"frequency_cm-1": 304, "symmetry": "Au", "relative_intensity": null, "raman_active": false, "kinetic_energy": "O 92%"}, {"frequency_cm-1": 308, "symmetry": "B1u (∥ c)", "relative_intensity": 6, "raman_active": false, "kinetic_energy": "O 91%"}, {"frequency_cm-1": 309, "symmetry": "B3u (∥ a)", "relative_intensity": 45, "raman_active": false, "kinetic_energy": "O 66%, Y 22%"}, {"frequency_cm-1": 314, "symmetry": "B3g", "relative_intensity": null, "raman_active": true, "kinetic_energy": "O 100%"}, {"frequency_cm-1": 317, "symmetry": "Ag", "relative_intensity": null, "raman_active": true, "kinetic_energy": "O 96%"}, {"frequency_cm-1": 329, "symmetry": "Au", "relative_intensity": null, "raman_active": false, "kinetic_energy": "O 75%, Bi 16%"}, {"frequency_cm-1": 347, "symmetry": "Ag", "relative_intensity": null, "raman_active": true, "kinetic_energy": "O 98%"}, {"frequency_cm-1": 351, "symmetry": "B1u (∥ c)", "relative_intensity": 26, "raman_active": false, "kinetic_energy": "O 95%"}, {"frequency_cm-1": 354, "symmetry": "B3g", "relative_intensity": null, "raman_active": true, "kinetic_energy": "O 100%"}, {"frequency_cm-1": 354, "symmetry": "B2g", "relative_intensity": null, "raman_active": true, "kinetic_energy": "O 96%"}, {"frequency_cm-1": 357, "symmetry": "B3u (∥ a)", "relative_intensity": 46, "raman_active": false, "kinetic_energy": "O 92%"}, {"frequency_cm-1": 380, "symmetry": "B1g", "relative_intensity": null, "raman_active": true, "kinetic_energy": "O 95%"}, {"frequency_cm-1": 398, "symmetry": "B2u (∥ b)", "relative_intensity": 25, "raman_active": false, "kinetic_energy": "O 86%"}, {"frequency_cm-1": 424, "symmetry": "Ag", "relative_intensity": null, "raman_active": true, "kinetic_energy": "O 100%"}, {"frequency_cm-1": 424, "symmetry": "B2u (∥ b)", "relative_intensity": 4, "raman_active": false, "kinetic_energy": "O 93%"}, {"frequency_cm-1": 443, "symmetry": "B3g", "relative_intensity": null, "raman_active": true, "kinetic_energy": "O 96%"}, {"frequency_cm-1": 452, "symmetry": "B3u (∥ a)", "relative_intensity": 11, "raman_active": false, "kinetic_energy": "O 92%"}, {"frequency_cm-1": 452, "symmetry": "B1g", "relative_intensity": null, "raman_active": true, "kinetic_energy": "O 99%"}, {"frequency_cm-1": 466, "symmetry": "B1g", "relative_intensity": null, "raman_active": true, "kinetic_energy": "O 99%"}, {"frequency_cm-1": 467, "symmetry": "B2u (∥ b)", "relative_intensity": 7, "raman_active": false, "kinetic_energy": "O 91%"}, {"frequency_cm-1": 494, "symmetry": "B3u (∥ a)", "relative_intensity": 20, "raman_active": false, "kinetic_energy": "O 98%"}, {"frequency_cm-1": 510, "symmetry": "Ag", "relative_intensity": null, "raman_active": true, "kinetic_energy": "O 100%"}, {"frequency_cm-1": 541, "symmetry": "B1u (∥ c)", "relative_intensity": 23, "raman_active": false, "kinetic_energy": "O 94%", "motion": "stretches Bi–O"}, {"frequency_cm-1": 579, "symmetry": "B2g", "relative_intensity": null, "raman_active": true, "kinetic_energy": "O 100%", "motion": "stretches Bi–O"}, {"frequency_cm-1": 595, "symmetry": "B2u (∥ b)", "relative_intensity": 29, "raman_active": false, "kinetic_energy": "O 95%", "motion": "stretches Bi–O"}, {"frequency_cm-1": 595, "symmetry": "Au", "relative_intensity": null, "raman_active": false, "kinetic_energy": "O 96%", "motion": "stretches Bi–O"}, {"frequency_cm-1": 598, "symmetry": "B3g", "relative_intensity": null, "raman_active": true, "kinetic_energy": "O 100%", "motion": "stretches Bi–O"}, {"frequency_cm-1": 627, "symmetry": "B3u (∥ a)", "relative_intensity": 12, "raman_active": false, "kinetic_energy": "O 97%", "motion": "stretches Bi–O"}, {"frequency_cm-1": 648, "symmetry": "B1g", "relative_intensity": null, "raman_active": true, "kinetic_energy": "O 100%", "motion": "stretches Bi–O"}, {"frequency_cm-1": 663, "symmetry": "Ag", "relative_intensity": null, "raman_active": true, "kinetic_energy": "O 100%", "motion": "stretches Bi–O"}, {"frequency_cm-1": 666, "symmetry": "B1u (∥ c)", "relative_intensity": 10, "raman_active": false, "kinetic_energy": "O 97%", "motion": "stretches Bi–O"}, {"frequency_cm-1": 720, "symmetry": "B3g", "relative_intensity": null, "raman_active": true, "kinetic_energy": "O 99%", "motion": "stretches Bi–O"}]}, "structure": {"cell": {"a": 7.518, "b": 10.638, "c": 7.605}, "sites": [["Y", "4a", 0, 0, 0], ["Y", "8g", 0.2339, 0.2644, 0.25], ["Bi", "4b", 0, 0.5, 0], ["O", "4c", 0, 0.1372, 0.25], ["O", "4c", 0, 0.4169, 0.25], ["O", "4c", 0, 0.8689, 0.25], ["O", "16h", 0.2073, 0.3736, 0.53]], "relaxed_in": "r²SCAN", "starting_structure": "a calculated one from the Alexandria database"}, "ground_state": {"method": "r²SCAN", "program": "dft", "energy_above_hull_meV_per_atom": 11, "magnetic_order": "none"}, "notes_on_the_results": {"notes": ["The Born charges, as means over directions and each element's atoms, are 3.89 for Y, 4.76 for Bi and −2.35 for O. A line's dipole needn't follow from the mean Born charges, since their principal values run from −3.04 to −1.68 for O.", "The remaining notes are on the crystal's structure and ground state.", "The crystal lies 11 meV per atom above another structure of this formula, one built by analogy with a form of Tb₃SbO₇, in space group P-1."]}, "run_times": {"this_property": ["r²SCAN DFPT Γ-point phonons, permittivity and Born charges with their ground state (22 atoms, 48 k-points, further k-points of its own for the field's response): 76 s on 16 vCPUs (AMD EPYC)."]}}